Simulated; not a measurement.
{"formula": "ZrMnAs", "space_group": "I4/mmm", "property": "orbital make-up of the electronic states", "method": {"name": "r²SCAN, with Löwdin's projections of the states", "program": "our DFT code", "known_error": "In our tests on 61 crystals, our DFT code and VASP agreed within 0.05 eV on a centre and 1 point on a share nine times in ten, but another choice of orbitals often changes a share by 10 to 60% of itself, and typically moves a centre by 0.1 eV, or by 0.3 for an early metal's d and 0.7 for a metal's p."}, "notes": ["Our DFT code projects the states on free atoms' orbitals, made orthogonal by Löwdin's method, and our own script averages over energy, so counts and shares are approximate.", "A shell's centre is the mean energy of the middle 80% of its filled states, over all its element's atoms, and its marks are the means around their 10% and 90% points. Its count includes its share of the bonds, so a formally empty shell has one too.", "Energies are from the Fermi level, and states are counted down to −12 eV, or −17 for Zr 4d, As 4s and As 4p. A shell may have gaps between its marks, so its centre is a mean and needn't be a level. Weight in a distant band can pull a mark far out, and the centre too.", "Densities of states are of both spins, and are converged to about 5%, except beside narrow peaks and in dips. Those at the Fermi level are averaged over about 0.1 eV, so beside a steep edge they take in its tail.", "The rest of the states lies in shells that aren't named, such as most elements' outer s, or in no orbital, as between the atoms. Most metals' empty p shells aren't projected on, so their neighbours' counts and shares take in part of that weight.", "The remaining notes are on the crystal's structure and ground state.", "r²SCAN can give a metal moments that are too large, or that the real one lacks, and can choose the wrong order.", "r²SCAN's large moments on Mn made several metals' volumes over 5% too large in our tests."], "caution": "The crystal's structure or ground state is in some doubt; see the notes after the results.", "values": {"filled_shells": {"Zr 4d": {"electrons_per_atom": 3.3, "centre_eV": -2.65, "lower_mark_eV": -7.2, "upper_mark_eV": -0.5}, "Mn 3d": {"electrons_per_atom": 5.6, "centre_eV": -3.07, "lower_mark_eV": -4.8, "upper_mark_eV": -0.9}, "As 4s": {"electrons_per_atom": 1.5, "centre_eV": -12.42, "lower_mark_eV": -13.0, "upper_mark_eV": -9.7}, "As 4p": {"electrons_per_atom": 3.9, "centre_eV": -4.61, "lower_mark_eV": -6.3, "upper_mark_eV": -2.3}}, "states_at_the_fermi_level_per_eV_per_atom": 0.43, "mean_states_per_eV_per_atom_in_ranges_from_the_fermi_level": {"−1.5 to 0 eV": 0.55, "−0.3 to 0 eV": 0.44, "0 to 0.3 eV": 0.55, "0 to 1.5 eV": 0.7}, "shares_at_the_fermi_level_percent": {"Zr 4d": 49, "Mn 3d": 38, "As 4p": 6, "As 4s": 1, "the rest": 7}, "states_at_the_fermi_level_per_eV_per_atom_of_its_element": {"Zr 4d": 0.63, "Mn 3d": 0.5, "As 4s": 0.008, "As 4p": 0.076}}, "structure": {"cell": {"a": 3.831, "c": 13.902}, "sites": [["Zr", "4e", 0, 0, 0.1704], ["Mn", "4c", 0, 0.5, 0], ["As", "4e", 0, 0, 0.3695]], "relaxed_in": "r²SCAN", "starting_structure": "a calculated one from the Alexandria database"}, "ground_state": {"method": "r²SCAN", "program": "our DFT code", "energy_above_hull_meV_per_atom": 30, "magnetic_order": "antiferromagnetic"}, "notes_on_the_results": {"notes": ["Within 1.5 eV of the Fermi level the density of states, per eV and atom and averaged over about 0.1 eV, is highest (0.90) at +1.20 eV. Within 1.5 eV of the Fermi level it is lowest (0.40) at −0.35 eV.", "The remaining notes are on the crystal's structure and ground state.", "Another structure of this formula, one built by analogy with a form of ZrNiAs, in space group Pnma, lies 9 meV per atom below the crystal."]}, "run_times": {"this_property": ["Our DFT code, r²SCAN single point with density of states (12 atoms, 243 k-points, 1,445-point k-mesh for the density of states, spin-polarised): 20 s on 16 vCPUs (Intel Xeon)."]}}